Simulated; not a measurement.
{"formula": "Pd2ZrGa", "space_group": "Fm-3m", "property": "surface energy and work function", "of": {"face": "(1 0 0)", "terminations": ["2 Pd, with ZrGa at 1.60 Å beneath it as cut", "ZrGa, with 2 Pd at 1.60 Å beneath it as cut"]}, "method": {"name": "r²SCAN on a slab", "program": "dft", "known_error": "In our r²SCAN tests, work functions were 0.2 eV too low on average and up to 0.7 (37 faces of 16 crystals), and five elements' mean surface energies within 21% of measurement; compounds' are untested."}, "notes": ["The surface stress is rough: in our test on one face of a metal, it went from 0.8 to 1.9 N/m with the mesh and the thickness.", "The cut breaks 19.5 Pd–Ga (2.78 Å), 19.5 Pd–Zr (2.78 Å), 9.7 Pd–Pd (3.21 Å) and 9.7 Zr–Ga (3.21 Å) bonds per nm², for the two new faces together.", "The slab's two sides differ, so its energy and stress are their means, and any pair of numbers is in the order of the terminations.", "The slab is bare and stoichiometric. A learned potential (PET-OMat) chose its cut and starting positions, from which r²SCAN relaxed it, with its middle held. A reconstruction may have been missed, and no other thickness was tried."], "structure": {"cell": {"a": 6.411}, "sites": [["Pd", "8c", 0.25, 0.25, 0.25], ["Zr", "4a", 0, 0, 0], ["Ga", "4b", 0.5, 0.5, 0.5]], "relaxed_in": "r²SCAN", "starting_structure": "a calculated one from the Materials Cloud three-dimensional crystals database, as copied in the data set Massive Atomic Diversity", "slab": {"atoms": 20, "thickness_A": 16.0, "surface_cell": {"a": 4.53, "b": 4.53, "gamma": 90.0}}}, "values": {"mean_surface_energy_J_per_m2": 1.76, "work_function_eV": [4.53, 3.63], "mean_tensile_surface_stress_averaged_over_directions_N_per_m": 2.8, "outer_atoms_move_out_from_slab_middle_A": [{"Pd": -0.14}, {"Zr": -0.05, "Ga": -0.09}]}, "ground_state": {"method": "r²SCAN", "program": "dft", "energy_above_hull_meV_per_atom": 52, "magnetic_order": "none"}, "notes_on_the_results": {"notes": ["Another cut of this face gives 1.8 J/m², as the mean of its two sides.", "Another cut of this face gives 1.76 J/m².", "The remaining notes are on the crystal's structure and ground state.", "Another structure of this formula, one from Alexandria in space group P6_3/mmc, lies 37 meV per atom below the crystal."]}, "run_times": {"this_property": ["The learned potential PET-OMat, first guess at the structure, which DFT may not use (4 atoms): 6 s on 4 vCPUs (Intel Xeon).", "The learned potential PET-OMat, screening and relaxations of candidate slabs, 3 runs (at most 112 atoms): from 30 s (1 face) to 86 s (8 faces) on 16 vCPUs, summing to 2.6 min.", "r²SCAN relaxation in a fixed cell, 6 runs (cell with vacuum): from 15 s (20 atoms, 64 k-points, 4 steps) to 2.1 min (40 atoms, 32 k-points, 6 steps) on 16 vCPUs (AMD EPYC), summing to 5.8 min.", "r²SCAN single point, 5 runs (cell with vacuum): from 21 s (20 atoms, 144 k-points) to 1.9 min (40 atoms, 72 k-points) on 16 vCPUs (AMD EPYC), summing to 5.2 min.", "r²SCAN single point, 6 runs: from 32 s (4 atoms, 3,024 k-points) to 1.9 min (8 atoms, 1,512 k-points) on 4 vCPUs (AMD EPYC), summing to 6.4 min.", "Together these used 4.0 vCPU-hours.", "These runs were for 6 cuts of its faces together."]}}